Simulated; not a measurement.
{"formula": "C32H16CuF12N8Sb2", "space_group": "P-1", "property": "Bader charges", "method": {"name": "r²SCAN+rVV10, with Bader's analysis of the density", "program": "our DFT code", "known_error": "In our tests on over 100 crystals, our DFT code's and VASP's mean charges of an element differed by 0.01 e in the median, and by about 0.3 e at most, in perchlorates, where our DFT code's match a calculation with all the electrons."}, "notes": ["Sites are numbered by element in the order of the structure's list, and are given only where an element's atoms differ by 0.05 e or more.", "A Bader charge is not an oxidation state: in a salt it's usually smaller, and in an alloy it also counts how the atoms share the space.", "Our own script averages the atoms' charges, and gives any maximum of the density on a bond between two like atoms of a non-metal or metalloid to those atoms.", "Electrons between the atoms, as in an electride, count as an atom's unless the density has a maximum there.", "The values leave out spin–orbit coupling.", "The remaining notes are on the crystal's structure and ground state.", "Without a U, r²SCAN+rVV10 can turn an insulating salt or complex with moments into a metal.", "r²SCAN+rVV10 can give a metal moments that are too large, or that the real one lacks, and can choose the wrong order."], "caution": "The crystal's structure or ground state is in some doubt; see the notes after the results.", "structure": {"cell": {"a": 7.962, "b": 9.047, "c": 11.083, "alpha": 92.34, "beta": 100.97, "gamma": 96.33}, "sites": [["Cu", "1a", 0, 0, 0], ["Sb", "2i", 0.0072, 0.7197, 0.7011], ["C", "2i", 0.1268, 0.849, 0.2244], ["C", "2i", 0.1611, 0.2217, 0.8562], ["C", "2i", 0.2818, 0.8394, 0.3162], ["C", "2i", 0.3118, 0.7576, 0.419], ["C", "2i", 0.3258, 0.3061, 0.8511], ["C", "2i", 0.3345, 0.9978, 0.169], ["C", "2i", 0.3474, 0.1611, 0.0159], ["C", "2i", 0.3735, 0.4053, 0.7688], ["C", "2i", 0.3371, 0.5664, 0.1055], ["C", "2i", 0.4134, 0.9318, 0.2801], ["C", "2i", 0.3863, 0.1378, 0.5508], ["C", "2i", 0.3866, 0.6687, 0.0233], ["C", "2i", 0.4432, 0.2689, 0.9523], ["C", "2i", 0.4189, 0.0545, 0.6549], ["C", "2i", 0.482, 0.7714, 0.4857], ["C", "2i", 0.4541, 0.5308, 0.2073], ["N", "2i", 0.0228, 0.2265, 0.7704], ["N", "2i", 0.1638, 0.9431, 0.1371], ["N", "2i", 0.1779, 0.1405, 0.9585], ["N", "2i", 0.4223, 0.0957, 0.1125], ["H", "2i", 0.2096, 0.6854, 0.4463], ["H", "2i", 0.2047, 0.5147, 0.0907], ["H", "2i", 0.2818, 0.4325, 0.6899], ["H", "2i", 0.256, 0.1298, 0.4981], ["H", "2i", 0.2961, 0.6975, 0.9445], ["H", "2i", 0.3168, 0.9829, 0.6827], ["H", "2i", 0.4099, 0.4514, 0.2683], ["H", "2i", 0.5114, 0.7107, 0.5678], ["F", "2i", -0.0084, 0.4459, 0.2], ["F", "2i", 0.0124, 0.8941, 0.6122], ["F", "2i", 0.1038, 0.3986, 0.4417], ["F", "2i", 0.1124, 0.8419, 0.8464], ["F", "2i", 0.2123, 0.2468, 0.2666], ["F", "2i", 0.2282, 0.6903, 0.6726]], "relaxed_in": "r²SCAN+rVV10", "starting_structure": "a measured one from the Crystallography Open Database"}, "values": {"mean_charges_e": {"Cu": 1.19, "Sb": 3.39, "C": 0.28, "N": -1.27, "H": 0.12, "F": -0.73}, "charges_of_unlike_sites_e": {"C1": 1.16, "C2": 1.16, "C3": -0.01, "C4": 0.01, "C5": -0.01, "C6": 1.16, "C7": 1.16, "C8": 0.02, "C9": -0.03, "C10": -0.01, "C11": -0.01, "C12": 0.0, "C13": -0.02, "C14": 0.0, "C15": -0.01, "C16": -0.02, "N1": -1.3, "N2": -1.25, "N3": -1.24, "N4": -1.31}, "mean_basin_volumes_Å3": {"Cu": 10.0, "Sb": 8.2, "C": 9.6, "N": 15.0, "H": 6.2, "F": 16.9}}, "ground_state": {"method": "r²SCAN+rVV10", "program": "our DFT code", "energy_above_hull_meV_per_atom": 233, "magnetic_order": "ferromagnetic", "kind_of_order_is_decided_in_this_method": false}, "notes_on_the_results": {"notes": ["The basins leave out 3% of the cell, where the density is under 0.001 electrons per bohr³.", "The remaining notes are on the crystal's structure and ground state.", "The crystal's relaxation moved far from the starting structure.", "Its cell's a ends 7% shorter than in the measured structure from which it began. The calculation leaves out thermal and zero-point expansion.", "The magnetic order is undecided, since the lowest states are too close to rank with confidence. The spins lie 8.0 Å or more apart and hardly couple, so they would be paramagnetic at all but the lowest temperatures.", "The ground state's Fermi level lies less than 0.1 eV above a gap of about 0.7 eV, with 1 electron between them for every 71 atoms, and about 0.3 eV below a gap of about 1.1 eV, with 2 holes between them for every 71 atoms."]}, "run_times": {"this_property": ["Our DFT code, r²SCAN+rVV10 single point with Bader charges (71 atoms, 140 k-points, spin-polarised): 13 min on 16 vCPUs (Intel Xeon)."]}}